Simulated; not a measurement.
{"formula": "Cu2Ga2SeS3", "space_group": "C2", "property": "self-trapping of a carrier as a small polaron", "of": {"carrier": "electron"}, "method": {"name": "r²SCAN supercell at one k-point, searched from several distortions in PBEsol, with the carrier's self-interaction avoided by taking its energy from an orbital of the distorted, neutral cell and its forces from a run with a twentieth of it, and corrected for the cell's size", "program": "VASP 6.6.1, with our DFT code for the permittivities, and pydefect 0.10.1 for the correction", "known_error": "In 34 cases in oxides and halides, of which only three were free holes, it agreed with measurement on whether a carrier traps itself."}, "notes": ["A starting distortion around a single atom was calculated for Ga, and for no other element.", "The remaining notes are on the crystal's structure and ground state.", "r²SCAN puts Cu's and Ag's filled d levels too high, so such a compound's gap is typically 0.6 to 1.1 eV too narrow, and can close."], "values": {"trapping_energy_eV": 0.0}, "structure": {"cell": {"a": 11.926, "b": 5.38, "c": 5.397, "beta": 116.67}, "sites": [["Cu", "4c", 0.1324, 0, 0.8679], ["Ga", "4c", 0.1267, 0.4804, 0.3825], ["Se", "2a", 0, 0.7444, 0], ["S", "2b", 0, 0.2353, 0.5], ["S", "4c", 0.2498, 0.2355, 0.2522]], "relaxed_in": "r²SCAN", "starting_structure": "a calculated one from the Open Quantum Materials Database"}, "ground_state": {"method": "r²SCAN", "program": "our DFT code", "energy_above_hull_meV_per_atom": 5, "magnetic_order": "none"}, "notes_on_the_results": {"notes": ["The supercell has 48 atoms, and its images lie 10.0 Å apart. In that cell, at one mean-value k-point, away from Γ, VASP relaxed two starting distortions with PBEsol, in which none bound the electron, and then the likeliest that hadn't stayed localised with r²SCAN. In r²SCAN, at that k-point, the undistorted cell's lowest empty orbital is 42% on S, 34% on Ga, 13% on Cu and 11% on Se, counting only what lies within spheres about the atoms, which would miss much of it if it is s-like. The electron's level is the energy of the lowest empty orbital of the distorted, neutral cell.", "A localised electron is only metastable, and costs 0.74 eV more than a free one at the conduction-band bottom. So the trapping energy is given as 0. Its level lies 0.12 eV above that edge, and the distortion costs 0.62 eV.", "32% of its orbital is on one Ga, with 33% in all on three S nearby. The Ga's 3 bonds to S, of 2.30 Å, lengthen by 0.15 Å, and its bond to Se, of 2.40 Å, lengthens by 0.14 Å.", "These energies already include pydefect's correction for the cell's small size, mostly for the ions' polarisation beyond it. It lowers the electron's energy by 0.05 eV and deepens its level by 0.11 eV, but those parts depend on the supercell, and only the totals belong to the crystal. The correction uses a high-frequency permittivity of 7.8 to 7.9 by axis, and a static permittivity of 9.9 to 10.7 by axis."]}, "run_times": {"this_property": ["Our DFT code, r²SCAN single point (8 atoms, 60 k-points): 6 s on 4 vCPUs (AMD EPYC).", "Our DFT code, r²SCAN DFPT Γ-point phonons, permittivity and Born charges with their ground state (8 atoms, 128 k-points, 432-point k-mesh for the density and further k-points of its own for the field's response): 2.0 min on 16 vCPUs (AMD EPYC).", "pydefect, finite-size charge corrections, 2 runs: 3 to 4 s each on 4 vCPUs (AMD EPYC)."]}}